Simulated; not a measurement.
{"formula": "C10H12N2O4Zn", "space_group": "P2/c", "property": "effective masses", "method": {"name": "r²SCAN+rVV10 without spin–orbit coupling or phonons, as the bare bands' conductivity masses, averaged over each edge's carriers at 300 K", "program": "The DFT code and BoltzTraP2 26.3.1"}, "notes": ["A carrier's mass is the harmonic mean over directions.", "The distance to the next band is the least at one k-point, among the states within 0.1 eV of the edge.", "Coordinates of k are in the reciprocal axes of the conventional cell.", "The remaining notes are on the crystal's structure and ground state.", "The gap in r²SCAN+rVV10 is typically 20 to 30% too narrow, by our tests."], "caution": "Some of these results are doubtful; see the notes after them.", "values": {"electron_mass_mₑ": 5.4, "electron_masses_by_direction_mₑ": {"at 9° from c": 3.1, "along b": 5.0, "at 9° from the normal to the bc plane": 34}, "electron_density_of_states_mass_mₑ": 7.6, "effective_density_of_conduction_states_at_300_K_per_cm3": 5.3e+20, "conduction_bottom_at": "near k = (0.17, 0, 0.08)", "distance_to_the_next_conduction_band_eV": 0.0, "hole_mass_mₑ": 8.1, "hole_masses_by_direction_mₑ": {"at 12° from [10−1]": 3.8, "along b": 17, "at 32° from the normal to the bc plane": 21}, "hole_density_of_states_mass_mₑ": 7.4, "effective_density_of_valence_states_at_300_K_per_cm3": 5e+20, "valence_top_at": "zone-boundary point k = (0.5, 0.5, 0)", "distance_to_the_next_valence_band_eV": 0.0}, "structure": {"cell": {"a": 5.545, "b": 7.085, "c": 13.309, "beta": 105.16}, "sites": [["N", "4g", 0.1934, 0.0754, 0.3421], ["H", "4g", 0.1329, 0.0832, 0.408], ["H", "4g", 0.1735, 0.3777, 0.3307], ["H", "4g", 0.1654, 0.394, 0.0783], ["H", "4g", 0.2583, 0.2571, 0.2291], ["H", "4g", 0.3818, 0.0514, 0.3649], ["H", "4g", 0.3541, 0.1696, 0.9788], ["Zn", "2e", 0, 0.8673, 0.25], ["C", "4g", 0.1359, 0.2522, 0.2813], ["C", "4g", 0.2804, 0.239, 0.6182], ["C", "4g", 0.313, 0.4391, 0.0443], ["C", "4g", 0.3958, 0.3744, 0.5581], ["C", "4g", 0.4164, 0.3147, 0.9868], ["O", "4g", 0.1692, 0.3128, 0.6815], ["O", "4g", 0.2932, 0.0654, 0.6034]], "relaxed_in": "r²SCAN+rVV10", "starting_structure": "a measured one from the Crystallography Open Database"}, "ground_state": {"method": "r²SCAN+rVV10", "program": "dft", "energy_above_hull_meV_per_atom": 122, "magnetic_order": "none"}, "notes_on_the_results": {"notes": ["HSE06 puts the conduction bottom at Γ, so the electrons' masses may differ from these."], "on_the_method": {"known_error": "We have no test on bands as narrow as its electrons' and holes', whose masses depend strongly on the functional, and whose real carriers often hop as small polarons."}}, "run_times": {"this_property": ["r²SCAN+rVV10 single point with band energies, 6 runs (58 atoms, 24 k-points): from 8 s (bands at 1 k-point) to 52 s (bands at 320 k-points) on 16 vCPUs (AMD EPYC), summing to 3.3 min.", "BoltzTraP2, band interpolation and Boltzmann transport (58 atoms, 10 bands, 521 irreducible k-points): 6 s on 4 vCPUs (Intel Xeon).", "Together these used 53 vCPU-minutes."]}}